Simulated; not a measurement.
{"formula": "Na3Y2MoO6", "space_group": "C2/m", "property": "magnetic ground state among collinear orders", "method": {"name": "r²SCAN+U (U = 2.7 eV on Mo)", "program": "dft", "known_error": "On oxides and halides with a U in our tests, it told rightly whether a magnet has a net moment or is an antiferromagnet in 158 of 184, missed measured ordered moments by 0.3 μB on average, and gave an order to 10 of 11 that really have none. Its competing phases and elements may have used any of our builds. Put on one zero, their energies agreed within 0.13 meV per atom in nine of ten, but about one magnetic run in fifty ended in another state."}, "notes": ["The moments are spins alone, and a site's is that within a sphere whose radius is about 0.4 of its atom's shortest bond. That holds only a third to three quarters of a 4d or 5d ion's spin.", "A label such as O1 counts that element's sites, in the structure's order.", "The gap in r²SCAN+U may be too narrow, but a U on Mo or W can also open a gap in a crystal that is really a metal."], "caution": "Some of these results are doubtful; see the notes after them.", "structure": {"cell": {"a": 5.751, "b": 9.965, "c": 5.795, "beta": 109.12}, "sites": [["Na", "2a", 0, 0, 0], ["Na", "4g", 0, 0.3407, 0], ["Y", "4h", 0, 0.167, 0.5], ["Mo", "2d", 0, 0.5, 0.5], ["O", "4i", 0.2471, 0, 0.712], ["O", "8j", 0.2321, 0.3388, 0.714]], "relaxed_in": "r²SCAN+U (U = 2.7 eV on Mo)", "starting_structure": "a calculated one from the Alexandria database"}, "values": {"magnetic_order": "antiferromagnetic", "kind_of_order_is_decided_in_this_method": true, "net_moment_μB_per_formula_unit": 0.0, "site_moments_μB": {"Mo": [1.81, -1.81], "O1": [0.04, -0.04], "O2": [0.04, -0.04]}, "list_of_orders": [{"order": "the ground state's order (spins opposed in none of the Mo–Mo pairs at 5.75 Å, all at 5.80 Å and all at 6.70 Å)", "energy_meV_per_magnetic_atom": -0.7}, {"order": "spins opposed in 2/3 of the Mo–Mo pairs at 5.75 Å, all at 5.80 Å and all at 6.70 Å", "energy_meV_per_magnetic_atom": -0.1}, {"order": "parallel spins", "energy_meV_per_magnetic_atom": 0}, {"order": "spins opposed in 2/3 of the Mo–Mo pairs at 5.75 Å, none at 5.80 Å and all at 6.70 Å", "energy_meV_per_magnetic_atom": 0.1}]}, "ground_state": {"method": "r²SCAN+U", "program": "dft", "energy_above_hull_meV_per_atom": 22}, "notes_on_the_results": {"notes": ["By their coarse meshes of k-points, the list's energies can be several meV off.", "The lowest orders that were compared lie within 1 meV per magnetic atom of each other, so in this method the crystal would order only below about 10 K, if at all, unless other pairs of spins couple more strongly.", "Spins are parallel out to 5.75 Å, and opposed in all of the Mo–Mo pairs at 5.80 Å and in all at 6.70 Å. The spins form alternating (001) layers, 5.5 Å apart.", "This is the lowest state found from seven collinear starts. The list's distances and energies, per Mo, are from rougher runs with fewer k-points, on the structure relaxed from parallel spins. With the full k-points, and relaxed only where that promised a gain, this state lies 0.7 meV per Mo below parallel spins. Relaxing this order promised next to no gain, so its structure is the one to which the parallel start relaxed. The list leaves out further states, from +0.2 up."]}}